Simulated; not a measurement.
{"formula": "Cs2VSeS2", "space_group": "C2/m", "property": "electric field gradients and quadrupole couplings", "method": {"name": "r²SCAN+rVV10", "program": "dft", "known_error": "In our tests on 74 crystals, 83 quadrupole couplings of various elements lay typically 10% from the measured ones, and within 25% four times in five, though small ones can be far off."}, "notes": ["The gradients are for atoms at rest. Vzz is the tensor's principal value of largest size. A coupling is the size of eQVzz/h, for the isotope's tabulated quadrupole moment Q (Stone, IAEA, INDC(NDS)-0833, 2021). A site's number counts its element's sites in the structure's order."], "caution": "The crystal's structure or ground state is in some doubt; see the notes after the results.", "values": {"sites": {"Cs1": {"Vzz_1e21_V_per_m2": 6.35, "asymmetry": 0.02, "isotope": "133Cs", "quadrupole_coupling_size_MHz": 0.527, "highest_NQR_line_MHz": 0.113}, "Cs2": {"Vzz_1e21_V_per_m2": 2.24, "asymmetry": 0.52, "isotope": "133Cs", "quadrupole_coupling_size_MHz": 0.186, "highest_NQR_line_MHz": 0.039}, "V": {"Vzz_1e21_V_per_m2": 6.16, "asymmetry": 0.56, "Vzz_axis": "at 36° to its shortest bond (to S)", "isotope": "51V", "quadrupole_coupling_size_MHz": 7.75, "highest_NQR_line_MHz": 1.61}, "Se": {"Vzz_1e21_V_per_m2": -3.56, "asymmetry": 0.49}, "S1": {"Vzz_1e21_V_per_m2": -1.75, "asymmetry": 0.54, "isotope": "33S", "quadrupole_coupling_size_MHz": 2.93, "highest_NQR_line_MHz": 1.53}, "S2": {"Vzz_1e21_V_per_m2": 1.67, "asymmetry": 0.6, "isotope": "33S", "quadrupole_coupling_size_MHz": 2.8, "highest_NQR_line_MHz": 1.48}}}, "structure": {"cell": {"a": 13.793, "b": 7.255, "c": 10.01, "beta": 125.62}, "sites": [["Cs", "4i", 0.0754, 0, 0.354], ["Cs", "4i", 0.2814, 0, 0.1734], ["V", "4i", 0.3982, 0, 0.8416], ["Se", "4i", 0.3972, 0, 0.6132], ["S", "4g", 0, 0.2575, 0], ["S", "4i", 0.2209, 0, 0.7798]], "relaxed_in": "r²SCAN+rVV10", "starting_structure": "a calculated one from the Open Quantum Materials Database"}, "ground_state": {"method": "r²SCAN+rVV10", "program": "dft", "energy_above_hull_meV_per_atom": 6, "magnetic_order": "none"}, "notes_on_the_results": {"notes": ["By Löwdin's projections, V's d orbitals hold 3.76 electrons, and dxy + dx²−y² − (dxz + dyz)/2 − dz² is +0.45, with z along the axis of Vzz. These counts move charge from anions to cations, so they compare only between sites with like neighbours, and to about 0.03 electron. A positive imbalance makes Vzz more positive, but uneven p orbitals, which aren't counted, often outweigh it.", "The remaining notes are on the crystal's structure and ground state.", "At its size, the gap in r²SCAN+rVV10 is typically 20 to 40% too narrow, by our tests, and can be under half the real one."]}, "run_times": {"this_property": ["r²SCAN+rVV10 single point with electric field gradients (12 atoms, 100 k-points): 11 s on 16 vCPUs (AMD EPYC).", "r²SCAN+rVV10 single point (12 atoms, 100 k-points): 12 s on 16 vCPUs (AMD EPYC).", "Together these used 6.1 vCPU-minutes."]}}